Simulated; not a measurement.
{"formula": "NaCeNiSe3", "space_group": "P2_1/m", "property": "a calculation that gave no result", "of": {"calculation": "the spins' linear response", "settings": {"transition": "Curie", "functional": "r2SCAN"}}, "method": {"name": "the spins' linear response, for the crystal as relaxed in r²SCAN+rVV10", "program": "dft"}, "notes": ["The remaining notes are on the crystal's structure and ground state.", "r²SCAN leaves the 4f electron of trivalent Ce at the Fermi level, which can make an insulator a metal. A partly filled 4f shell has several states in r²SCAN, and a calculation can end in one that is up to 0.1 eV per atom above the lowest.", "Without a U, r²SCAN+rVV10 can turn an insulating sulfide or selenide with moments into a metal, as r²SCAN did GaV₄S₈ in our tests, though most such metals had no gap in HSE06 either.", "r²SCAN+rVV10 can give a metal moments that are too large, or that the real one lacks, and can choose the wrong order."], "caution": "The crystal's structure or ground state is in some doubt; see the notes after the results.", "structure": {"cell": {"a": 8.401, "b": 4.084, "c": 9.073, "beta": 100.83}, "sites": [["Na", "2e", 0.1772, 0.25, 0.2115], ["Ce", "2e", 0.671, 0.25, 0.1681], ["Ni", "2e", 0.0807, 0.25, 0.5805], ["Se", "2e", 0.0915, 0.25, 0.8484], ["Se", "2e", 0.5774, 0.25, 0.8381], ["Se", "2e", 0.7958, 0.25, 0.4903]], "relaxed_in": "r²SCAN+rVV10", "starting_structure": "a calculated one from the Alexandria database"}, "ground_state": {"method": "r²SCAN+rVV10", "program": "dft", "energy_above_hull_meV_per_atom": 109, "magnetic_order": "ferromagnetic", "kind_of_order_is_decided_in_this_method": false}, "notes_on_the_results": {"notes": ["The calculation in r²SCAN gave no ordering temperature. In this calculation the order doesn't hold, since some of its spins turn over or die, so there are no values.", "The remaining notes are on the crystal's structure and ground state.", "The magnetic order is undecided, since the lowest states are too close to rank with confidence."]}, "run_times": {"this_calculation": ["r²SCAN single point (12 atoms, 48 k-points, spin-polarised, light settings): 8.5 min on 4 vCPUs (Intel Xeon)."]}}